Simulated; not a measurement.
{"formula": "La3Al2Si3", "space_group": "Cmcm", "property": "plasma frequency and Fermi velocity", "method": {"name": "r²SCAN", "program": "The DFT code and BoltzTraP2 26.3.1", "known_error": "In our tests on 28 metals, its plasma frequencies missed the measured ones by 13% in the median and were mostly too high, most of all in the magnets Fe and FeSn, at 1.7 and 2.6 times the measured."}, "notes": ["BoltzTraP2 interpolated the bands from 707 irreducible k-points. The sums over the Fermi surface are at 300 K, without spin–orbit coupling. The plasma frequency is Drude's, unscreened. All electrons are taken to have one mean free path λ, which isn't calculated. Correlations that make electrons heavier are left out.", "These are the figures of the magnetic order that is given, and can change much with that order."], "caution": "The crystal's structure or ground state is in some doubt; see the notes after the results.", "structure": {"cell": {"a": 4.267, "b": 11.472, "c": 15.777}, "sites": [["La", "4c", 0, 0.0425, 0.25], ["La", "8f", 0, 0.3481, 0.0917], ["Al", "8f", 0, 0.3632, 0.6192], ["Si", "4c", 0, 0.7627, 0.25], ["Si", "8f", 0, 0.0681, 0.0556]], "relaxed_in": "r²SCAN", "starting_structure": "a calculated one from the Alexandria database"}, "values": {"plasma_frequency_eV": 2.13, "rms_fermi_velocity_1e5_m_per_s": 3.14, "resistivity_times_mean_free_path_1e-16_ohm_m2": 37.8, "lowest_plasma_frequency_eV": 1.87, "highest_plasma_frequency_eV": 2.38, "resistivity_times_mean_free_path_along_best_axis_1e-16_ohm_m2": 30.5, "resistivity_times_mean_free_path_along_worst_axis_1e-16_ohm_m2": 47.3, "spin_polarisation_of_current_percent": -4}, "ground_state": {"method": "r²SCAN", "program": "dft", "energy_above_hull_meV_per_atom": 89, "magnetic_order": "ferromagnetic", "kind_of_order_is_decided_in_this_method": false}, "notes_on_the_results": {"notes": ["The plasma frequency is 2.38 eV along c, 2.10 along a and 1.87 along b, with a root mean square of 2.13.", "The resistivity times λ is 30.5 × 10⁻¹⁶ Ω m² along c, 39.3 along a and 47.3 along b, with a harmonic mean of 37.8.", "The mean plasma frequency is 1.48 eV for the majority spin and 1.53 eV for the minority spin, which add in squares. In these sums the two spins have 0.14 and 0.29 states per eV and atom, with root-mean-square velocities of 3.82 and 2.76 × 10⁵ m/s. With one relaxation time, the current's spin polarisation is 4%, in favour of the minority spin.", "The remaining notes are on the crystal's structure and ground state.", "The magnetic order is undecided, since a rougher run with opposed spins, which are slight within the atomic spheres, ended near or below parallel spins and wasn't followed up. DFT often gives a metal weak moments that the real one lacks, so this one's may not be real."]}, "run_times": {"this_property": ["r²SCAN single point with band energies, 7 runs (16 atoms, 288 k-points, spin-polarised): from 45 s (bands at 114 k-points) to 1.9 min (bands at 320 k-points) on 16 vCPUs (AMD EPYC), summing to 8.5 min.", "BoltzTraP2, band interpolation and Boltzmann transport, 4 runs (16 atoms, 16 bands): from 3 s (50 irreducible k-points) to 8 s (707 irreducible k-points) on 4 vCPUs, summing to 18 s.", "Together these used 2.3 vCPU-hours."]}}